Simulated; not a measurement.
{"formula": "Ba7Au3", "space_group": "P6_3mc", "property": "orbital make-up of the electronic states", "method": {"name": "r²SCAN, with Löwdin's projections of the states", "program": "our DFT code", "known_error": "In our tests on 61 crystals, our DFT code and VASP agreed within 0.05 eV on a centre and 1 point on a share nine times in ten, but another choice of orbitals often changes a share by 10 to 60% of itself, and typically moves a centre by 0.1 eV, or by 0.3 for an early metal's d and 0.7 for a metal's p."}, "notes": ["Our DFT code projects the states on free atoms' orbitals, made orthogonal by Löwdin's method, and our own script averages over energy, so counts and shares are approximate.", "The values leave out spin–orbit coupling."], "caution": "Some of these results are doubtful; see the notes after them.", "structure": {"cell": {"a": 11.622, "c": 7.676}, "sites": [["Ba", "2b", "1/3", "2/3", 0], ["Ba", "6c", 0.1233, 0.8767, 0.2033], ["Ba", "6c", 0.4579, 0.5421, 0.547], ["Au", "6c", 0.1888, 0.8112, 0.8031]], "relaxed_in": "r²SCAN", "starting_structure": "a calculated one from the Alexandria database"}, "values": {"filled_shells": null, "shares_at_the_fermi_level_percent": null}, "ground_state": {"method": "r²SCAN", "program": "our DFT code", "energy_above_hull_meV_per_atom": 14, "magnetic_order": "none"}, "notes_on_the_results": {"notes": ["A run for this analysis departs from the ground state's: a moment differs by 0.18 μB. So one of the two isn't converged, or they are in different states. For that reason its figures, which follow, don't count as the crystal's values. Filled states per atom, of the shells that this analysis covers, with their centre, and in brackets their mean energies around the 10% and the 90% mark: Ba 5p, 6.0 electrons at −14.55 eV (−14.82 to −14.34); Au 5d, 9.8 electrons at −4.64 eV (−4.74 to −4.53). Energies are from the Fermi level, and states are counted down to −12 eV, or −17 for Ba 5p. A shell may have gaps between its marks, and a little weight in a distant band can pull either one far out.", "A run for this analysis departs from the ground state's: a moment differs by 0.18 μB. So one of the two isn't converged, or they are in different states. For that reason its figures, which follow, don't count as the crystal's values. States at the Fermi level, per eV and per atom of each element: Ba 5d 1.154 and Au 5d 0.038. So the states there are 80% Ba 5d, 1% Au 5d and 19% in other orbitals. The d shell of Ba is wide enough to take in part of its neighbours' states, so its share can be too high. All the states, of both spins, per eV and atom: 1.010 at the Fermi level. Below it they average 0.948 over 0.3 eV and 0.732 over 1.5 eV, and above it 1.134 and 1.351. Within 1.5 eV of the Fermi level, and averaged over about 0.1 eV, that density is highest (2.05) at +0.45 eV, and stays above half of that from +0.12 to +1.18 eV. Unaveraged, it is under 0.002, as in a gap or a very light band, from about −3.77 to −1.47 eV.", "The remaining notes are on the crystal's structure and ground state.", "No moments are counted, by the atomic spheres and the net moment, but the run that gives the ground state's energy is spin-polarised, which the real crystal may not be. Its spin density's absolute value adds up to 0.11 μB per atom. Other results here may be for a state without spin."]}, "run_times": {"this_property": ["Our DFT code, r²SCAN single point with density of states, 4 runs (20 atoms, 441-point k-mesh for the density of states, spin-polarised): from 6.6 min (80 k-points) to 15 min (252 k-points) on 16 vCPUs, summing to 44 min.", "Of these, the runs added for the analysis of the shells (methods run: r²SCAN) used 6.4 vCPU-hours.", "Of these, the runs added for the analysis of the Fermi level (methods run: r²SCAN) used 5.3 vCPU-hours.", "A calculation may also rest on runs that weren't added for it."]}}